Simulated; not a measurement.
{"formula": "ThS", "space_group": "Fm-3m", "property": "relaxed structure and ground state", "method": {"name": "PBEsol", "program": "VASP 6.6.1", "in_general": "The crystal is relaxed with density functional theory in VASP, a plane-wave PAW code, using PBEsol, a GGA functional, with spin. DFT starts from a learned potential's guess (PET-MAD or PET-OMat) where that lies near the starting structure, and from the starting structure too where the guess goes far. A few collinear magnetic orders are tried wherever a moment survives, and the relaxation keeps the starting symmetry unless such an order lowers it. All this is at 0 K, for perfectly ordered crystals, without zero-point energy, spin–orbit coupling, a Hubbard U or long-range dispersion forces. VASP gives the energies, forces and stresses, and our own optimiser moves the atoms and the cell, with the stress corrected for the finite cutoff."}, "notes": ["Thorium has no stable isotope, so this crystal is radioactive."], "structure": {"cell": {"a": 5.656}, "sites": [["Th", "4a", 0, 0, 0], ["S", "4b", 0.5, 0.5, 0.5]], "relaxed_in": "PBEsol", "starting_structure": "a measured one from the Crystallography Open Database", "before_relaxation": {"space_group": "Fm-3m", "cell": {"a": 5.671}, "sites": [["Th", "4a", 0, 0, 0], ["S", "4b", 0.5, 0.5, 0.5]]}}, "values": {"volume_Å3_per_atom": 22.62, "density_g_per_cm3": 9.69, "formation_energy_eV_per_atom": -1.947, "band_gap_eV": 0.0, "magnetic_order": "none"}, "measured": ["Measured at an unlisted temperature: a = 5.671 Å (Lovell et al., Journal of Nuclear Materials 39, 303, 1971; COD 1538652). The relaxed volume is 0.8% smaller."], "notes_on_the_results": {"notes": ["Relaxed ThS: space group Fm-3m, 2 atoms in the primitive cell, 22.62 Å³ per atom, 9.69 g/cm³", "Neighbours: Th has 6 S at 2.83 Å and 12 Th at 4.00 Å [ThS₆ octahedron]. S has 6 Th at 2.83 Å.", "Formation energy: −1.947 eV per atom, from fcc Th (space group Fm-3m) and orthorhombic S₈ (space group Fddd).", "Magnetism: no moments. No lower state came from starting with parallel spins. The first, coarse run had moments, which died in the relaxation.", "Band gap (PBEsol): none, so it is a metal. The density of states at the Fermi level, averaged over about 0.1 eV, is 0.66 per eV per atom."]}, "run_times": {"this_calculation": ["VASP, PBEsol single point, 3 runs (2 atoms, light settings): from 6 s (1,024 k-points) to 16 s (1,024 k-points, spin-polarised) on 16 vCPUs, summing to 32 s.", "The learned potential PET-OMat, finite-difference Hessian to precondition DFT's relaxation, 3 runs (2 atoms): 8 to 10 s each on 4 vCPUs (Intel Xeon), summing to 27 s.", "VASP, PBEsol relaxation, 3 runs (2 atoms): from 23 s (13×13×13 k-mesh, 3 steps) to 55 s (1,024 k-points, spin-polarised, 4 steps) on 16 vCPUs, summing to 2.1 min.", "VASP, PBEsol single point with band energies (2 atoms, 1,024 k-points, bands at 96 k-points): 11 s on 16 vCPUs (AMD EPYC).", "Together these used 47 vCPU-minutes."]}}